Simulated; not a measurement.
{"formula": "SrIn2Sn2", "space_group": "I4/mmm", "property": "optical response and colour of a metal", "method": {"name": "r²SCAN", "program": "dft", "known_error": "In our tests on 21 metals, its reflectance near 633 nm missed the measured one by 4 percentage points in the median, but by 19 to 28 in copper, TiN and AuAl₂, and in an earlier test by 38 in VN."}, "notes": ["The spectrum is that of independent particles, without local fields or spin–orbit coupling. The free electrons' damping isn't calculated, but taken as 0.1 eV. The transitions between bands are smeared by 0.1 eV, and their lifetimes, which would smooth peaks and dips, are left out.", "A reflectance is a flat surface's at normal incidence, and the colour is that of its mirror reflection in daylight. They and ε are means over polarisations. The film is free-standing and has that mean ε, and the sunlight is AM1.5G. The sphere is far smaller than the wavelength, and a value for a range is a mean over photon energy.", "The lowest plasmon is taken as the first energy at which ε₁ rises through zero with an ε₂ under 2, or under 5 if that zero is sharp. The strongest peak of energy loss can lie far higher. Over 8 eV ε₁ often grazes zero, so the plasmon can be many eV wide, and another zero could have counted. Its energy hasn't been tested against measurement.", "The remaining notes are on the crystal's structure and ground state.", "r²SCAN puts grey tin, the reference for Sn, about 0.1 eV per atom too far below white tin, the metal (against the real difference in Mehl et al., arXiv:2010.07168). So a metal's formation energy can be about 0.1 eV too high for each Sn atom, as our fit to measured intermetallics also finds, with a wide scatter. That changes its energy above the hull only where elemental Sn is a competing phase."], "caution": "The crystal's structure or ground state is in some doubt; see the notes after the results.", "values": {"unscreened_plasma_energy_of_free_electrons_eV": 6.2, "least_unscreened_plasma_energy_over_polarisations_eV": 2.44, "polarisation_of_plasmon_and_onset": "across c", "lowest_plasmon_eV": 11.48, "interband_onset_eV": null, "reflectance_percent": {"450 nm": 65, "550 nm": 58, "633 nm": 57, "650 nm": 56}, "permittivity_at_633_nm": {"ε1": 4.9, "ε2": 25}, "interband_ε2": {"0.5 eV": 27, "0.75 eV": 11, "1 eV": 7.3, "1.25 eV": 6.8, "1.5 eV": 8.2, "2 eV": 25, "3 eV": 17, "5 eV": 3.7}, "colour_CIELAB": {"L*": 81, "a*": 1, "b*": -5, "C*": 6}, "sunlight_absorbed_by_an_opaque_piece_percent": 36, "daylight_through_a_10_nm_film_percent": 18, "width_of_hyperbolic_range_eV": 0.86, "absorption_of_a_small_sphere_in_water_um2_per_um3": {"400 to 700 nm": 11, "700 to 1350 nm": 4.9}, "mean_interband_ε2_from_800_to_2500_nm": 9.8}, "structure": {"cell": {"a": 5.3, "c": 10.894}, "sites": [["Sr", "2a", 0, 0, 0], ["In", "4e", 0, 0, 0.3724], ["Sn", "4d", 0, 0.5, 0.25]], "relaxed_in": "r²SCAN", "starting_structure": "a calculated one from the Alexandria database"}, "ground_state": {"method": "r²SCAN", "program": "dft", "energy_above_hull_meV_per_atom": 72, "magnetic_order": "none"}, "notes_on_the_results": {"notes": ["The free electrons' plasma energy is 6.20 eV (7.4 across c and 2.4 along c). The plasmon is given for light polarised across c, where the crystal conducts best. That polarisation's ε₁ first rises through zero at 1.65 eV, but with an ε₂ of 13 that is too damped to count as a plasmon. The lowest zero that is sharp, or has little loss, is the plasmon at 11.48 eV.", "Up to 8 eV, the mean ε₂ of the transitions between bands has a local peak of 26 at 2.5 eV. For light polarised across c, the ε₂ of the transitions between bands is already over 1 at 0.3 eV, the lowest energy that is looked at, so no onset is given. A clear window, in which it stays under 1 just above the plasmon, is looked for only where the plasmon lies under 5 eV.", "At 633 nm, by axis, ε is −1.6 + 24i across c and 18 + 28i along c. Depending on the polarisation, it reflects 58% across c and 54% along c, a contrast of 3 points by the unrounded values.", "Between 0.5 and 5 eV, a small sphere of it in water absorbs with its most prominent peak at 1.56 eV, where its cross-section for each volume is 12 μm² per μm³ and ε is −4.5 + 9.8i for the polarisation that absorbs most. By 5 eV that cross-section has risen further, to 122. The sphere's plasmon needs ε₁ near −3.5 and a small ε₂.", "From 0.63 eV to 1.49 eV the crystal is hyperbolic: ε₁ is negative for one polarisation and positive for another, and in both larger in size than ε₂. The loss matters least at 1.24 eV, where ε is −25 + 9.2i across c and 20 + 7.8i along c. Its lower end is set by the positive ε₁, and just beyond it ε is 5.9 + 6.5i along c. Its upper end is set by the negative ε₁, and just beyond it ε is −8.3 + 8.8i across c.", "The remaining notes are on the crystal's structure and ground state.", "Another structure of this formula, one from Alexandria in space group P-3m1, lies 64 meV per atom below the crystal."]}, "run_times": {"this_property": ["r²SCAN single point with independent-particle optics (5 atoms, 392 k-points, 196-point k-mesh for the optics, 81 bands, k·p interpolation between the k-points): 69 s on 4 vCPUs (Intel Xeon)."]}}